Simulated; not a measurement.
{"formula": "Ir2MnAl", "space_group": "P4/mmm", "property": "electric field gradients and quadrupole couplings", "method": {"name": "r²SCAN", "program": "dft", "known_error": "These runs use the DFT code's usual PAW data, as the ground state did."}, "notes": ["The gradients are for atoms at rest. Vzz is the tensor's principal value of largest size. A coupling is the size of eQVzz/h, for the isotope's tabulated quadrupole moment Q (Stone, IAEA, INDC(NDS)-0833, 2021).", "Spin–orbit coupling is left out, which can move the gradients at and beside Ir. In our tests it moved some heavy elements' by next to nothing, and Bi's in Bi₂Se₃ by over half.", "The gradients are those of the magnetic state, whose order, uneven filling of the orbitals or slight distortion can give a site a gradient or an asymmetry that the structure's symmetry forbids. Where it makes a site's atoms differ, the largest is given. An NQR line leaves out the hyperfine field of that order, which would split it.", "The remaining notes are on the crystal's structure and ground state.", "A non-collinear magnetic order, of which none was calculated, may be lower.", "r²SCAN can give a metal moments that are too large, or that the real one lacks, and can choose the wrong order."], "caution": "Some of these results are doubtful; see the notes after them.", "structure": {"cell": {"a": 2.996, "c": 6.12}, "sites": [["Ir", "2g", 0, 0, 0.2591], ["Mn", "1c", 0.5, 0.5, 0], ["Al", "1d", 0.5, 0.5, 0.5]], "relaxed_in": "r²SCAN", "starting_structure": "a calculated one from the Open Quantum Materials Database"}, "values": {"sites": {"Ir": {"Vzz_1e21_V_per_m2": 3.05, "asymmetry": 0.04, "Vzz_axis": "at 42° to its shortest bond (to Al)", "isotope": "191Ir", "quadrupole_coupling_size_MHz": 60.1, "highest_NQR_line_MHz": 30.1}, "Mn": {"Vzz_1e21_V_per_m2": 0.99, "asymmetry": 0.22, "isotope": "55Mn", "quadrupole_coupling_size_MHz": 7.94, "highest_NQR_line_MHz": 2.36}, "Al": {"Vzz_1e21_V_per_m2": -0.5, "asymmetry": 0.09, "isotope": "27Al", "quadrupole_coupling_size_MHz": 1.78, "highest_NQR_line_MHz": 0.532}}}, "ground_state": {"method": "r²SCAN", "program": "dft", "energy_above_hull_meV_per_atom": 26, "magnetic_order": "antiferromagnetic"}, "notes_on_the_results": {"notes": ["Among the atoms of Ir, Vzz lies along 2 different directions.", "By Löwdin's projections in the DFT code, Ir's d orbitals hold 8.19 electrons, and dxy + dx²−y² − (dxz + dyz)/2 − dz² is 0.00, with z along the axis of Vzz. These counts move charge from anions to cations, so they compare only between sites with like neighbours, and to about 0.03 electron. A positive imbalance makes Vzz more positive, but uneven p orbitals, which aren't counted, often outweigh it.", "The gradient at Ir is less sure than the known error says.", "At Mn and Al, a coarser mesh of k-points may change the gradient by up to a quarter, or by 0.04 × 10²¹ V/m² where it is small.", "The remaining notes are on the crystal's structure and ground state.", "Another structure of this formula, one from the Materials Project in space group Fm-3m, lies 8 meV per atom below the crystal.", "In its magnetic order, a distortion shifts atoms by up to 0.02 Å, which is averaged out in the structure that is given."]}, "run_times": {"this_property": ["r²SCAN single point with electric field gradients (16 atoms, 864 k-points, spin-polarised): 85 s on 16 vCPUs (Intel Xeon).", "r²SCAN single point with electric field gradients on a coarser k-mesh as a check (16 atoms, 384 k-points, spin-polarised): 3.3 min on 4 vCPUs (Intel Xeon).", "r²SCAN single point (16 atoms, 1,024 k-points, spin-polarised): 73 s on 16 vCPUs (AMD EPYC).", "Together these used 55 vCPU-minutes."]}}